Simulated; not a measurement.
{"formula": "Fr2LiBiBr6", "space_group": "Fm-3m", "property": "relaxed structure and formation energy", "method": {"name": "r²SCAN+rVV10", "program": "dft", "known_error": "On compounds with a large volume per atom in our tests, it missed measured formation enthalpies by 0.06 eV per atom and volumes by 1.7% on average."}, "notes": ["A learned potential took the relaxation's first steps, and DFT finished it. No distortion of lower symmetry was looked for, except any that an order of spins or orbitals brings, so the crystal may be unstable against one.", "The values with spin–orbit coupling rest on a further run, with no atom moved. All the others leave it out. In our tests on four compounds of Pb, formation energies lay 0.12 eV per atom below measured enthalpies on average without the coupling, and 0.03 below with it.", "The hull is built from a list of measured and predicted phases of these elements, in the same method. Most of those were relaxed by a learned potential and then loosely by DFT, which in a few left the potential's cell as it was.", "Our list of phases has no other structure of this formula, so none was compared.", "Nearly all the compounds of Fr from which the hull is built are copies of like elements' compounds, so a missing competing phase is likelier than usual.", "Francium has no stable isotope, so this crystal is radioactive.", "Without spin–orbit coupling, the gap in r²SCAN+rVV10 of a compound of Pb, Bi or Po can be far wider than the real one, as it is in PbTe and Bi₂Te₃.", "With spin–orbit coupling a gap in r²SCAN+rVV10 is usually too narrow, so it needn't be nearer the real one than the gap without."], "values": {"formation_energy_eV_per_atom": -1.538, "energy_above_hull_meV_per_atom": 0, "band_gap_eV": 3.31, "gap_is_direct": false, "least_direct_gap_eV": 3.69, "density_g_per_cm3": 5.5, "volume_Å3_per_atom": 34.43, "magnetic_order": "none", "formation_energy_with_spin_orbit_eV_per_atom": -1.498, "band_gap_with_spin_orbit_eV": 2.38, "least_direct_gap_with_spin_orbit_eV": 2.59, "dimensions_of_bonding": 3, "is_polar": false, "nearest_neighbours_Å": {"Li–Br": 2.72, "Bi–Br": 2.84, "Fr–Br": 3.93}, "neighbours": {"Fr": "12 Br at 3.93 Å [FrBr₁₂ cuboctahedron]", "Li": "6 Br at 2.72 Å [LiBr₆ octahedron]", "Bi": "6 Br at 2.84 Å [BiBr₆ octahedron]", "Br": "1 Li at 2.72 Å, 1 Bi at 2.84 Å and 4 Fr at 3.93 Å"}, "lowest_mixture_of_other_formulas": [{"formula": "Fr3Bi2Br9", "space_group": "P6_3/mmc", "share_of_atoms": 0.467, "formation_energy_eV_per_atom": -1.41, "structure_is_by_analogy": true}, {"formula": "Fr3BiBr6", "space_group": "P4_2/m", "share_of_atoms": 0.333, "formation_energy_eV_per_atom": -1.594, "structure_is_by_analogy": true}, {"formula": "LiBr", "space_group": "Fm-3m", "share_of_atoms": 0.2, "formation_energy_eV_per_atom": -1.736, "structure_is_from": "the Materials Project"}], "energy_above_that_mixture_meV_per_atom": -2}, "structure": {"cell": {"a": 11.126}, "sites": [["Fr", "8c", 0.25, 0.25, 0.25], ["Li", "4a", 0, 0, 0], ["Bi", "4b", 0.5, 0.5, 0.5], ["Br", "24e", 0.2444, 0, 0]], "relaxed_in": "r²SCAN+rVV10", "before_relaxation": {"source": "a guess, made by putting other elements into another crystal's structure, with its cell estimated from like compounds, by learned potentials and a fit to DFT's volumes", "space_group": "Fm-3m", "cell": {"a": 11.305}, "sites": [["Fr", "8c", 0.25, 0.25, 0.25], ["Li", "4a", 0, 0, 0], ["Bi", "4b", 0.5, 0.5, 0.5], ["Br", "24e", 0.2448, 0, 0]]}}, "notes_on_the_results": {"notes": ["Through its 6 Br, Li shares corners with 6 Bi. Through its 6 Br, Bi shares corners with 6 Li. That count leaves out Fr.", "The formation energy is relative to bcc Fr (a calculated form, as the solid has never been made), bcc Li, rhombohedral Bi and solid Br₂.", "The relaxed crystal is itself among the listed phases, one built by analogy with a form of Cs₂LiBiBr₆.", "No moments survive from a start with parallel spins.", "The band gap is indirect, from X to L. The least direct gap lies at L."]}, "run_times": {"relaxation_and_ground_state": ["The learned potential PET-MAD, first guess at the structure, which DFT may not use (10 atoms): 13 s on 4 vCPUs (AMD EPYC).", "r²SCAN+rVV10 single point, 3 runs (10 atoms): from 17 s (16 k-points) to 53 s (3×3×3 k-mesh, spin-polarised) on 4 vCPUs (Intel Xeon), summing to 97 s.", "r²SCAN+rVV10 relaxation (10 atoms, 3×3×3 k-mesh, 5 steps): 77 s on 4 vCPUs (Intel Xeon).", "r²SCAN+rVV10 single point with band energies, 2 runs (10 atoms, 3×3×3 k-mesh): 30 s (bands at 22 k-points) and 36 s (bands at 13 k-points) on 4 vCPUs (Intel Xeon).", "r²SCAN+rVV10+SOC single point with band energies, 2 runs (10 atoms, 16 k-points): 28 s (bands at 7 k-points) and 1.9 min (with a search for the band edges over many further k-points) on 16 vCPUs (Intel Xeon).", "Together these used 54 vCPU-minutes."]}}